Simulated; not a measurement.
{"material": "amorphous SiO₂/largely crystalline HfO₂ with an oxide layer of 50% Sn and 50% W, at 10.9×10¹⁴ cations/cm²", "family": "thinner and thicker dipole layers between amorphous silica and largely crystalline hafnia", "design": {"dopant": "W", "codopant": "Sn", "share": 50, "cations": 12}, "added_cations_1e14_per_cm2": {"Sn": 5.44, "W": 5.44}, "method": "Learned potentials made this structure. NEP89 quenched the two films, and PET-MAD relaxed them, and then, with every mass set to 25 u, melted the middle of the stack at 5000 K, held it at 3200 K for 4.5 ps, cooled it to 1400 K in 9 ps and then to 100 K, and relaxed it. r²SCAN at 500 eV (PAW, Γ point, dipole correction) then relaxed it for up to 12 steps, towards 0.12 eV/Å. Atoms tagged 0 stayed where the potentials put them, and those tagged 2 moved as one body. The undoped stacks' and crystalline oxides' values were calculated beforehand in the DFT code, with the same PAW files. A threshold shift is the vacuum step of a blank, which is the same stack with a layer of HfO₂, less this stack's. The blank's layer has as many cations as this one. What HSE06 adds to the blank is taken from a blank with eight. No cell was tested for whether bonds still join the silica to the hafnia.", "check_against_measurements": "At this dose the method failed its check. With La, Al and Y, mean shifts from the blank were 0.37 V off, where predicting no shift gives 0.29, though the three came out in the measured order. From the stack with no layer, which wasn't the check's zero, they were 0.20 V off. The measured values were interpolated or scaled from other doses, and the other elements and quantities are unchecked at this one. No measured shift was compared for Sn. No measured shift was compared for W.", "limits": "There is no silicon channel, gate metal or fixed charge, and the layer was put at the interface by hand. The potentials have no explicit long-range electrostatics. PET-MAD's energies favour large dipoles more than r²SCAN's do, so it probably exaggerates differences between layers. The slab's free faces can set its gap. The melt's height is fixed by an assumed volume for each oxide, which the added thickness mostly repeats.", "note": "This is one small glass. Its step scatters from glass to glass by 0.6 to 1.2 V, depending on the layer, so only the mean of many is a prediction. A state's shares are as the DFT code divides it among the atoms, and another division would give other shares.", "zero_of_the_shifts": "The blank only adds HfO₂ to HfO₂, which should shift nothing, yet its vacuum step lies 0.41 ± 0.05 V from that of the stack with no layer, for an unknown cause. So the zero of these shifts is unsure by about that much, and those from the blank were mostly more negative than the measured ones.", "threshold_shift_of_all_cells_V": {"mean": -0.424, "standard_error": 0.084, "cells": 115, "mean_from_the_stack_with_no_layer": -0.031}, "r2SCAN": {"vacuum_step_hafnia_less_silica_eV": -1.574, "slab_gap_eV": 1.545, "highest_filled_state_shares": {"O": 0.96, "Si": 0.04, "Hf": 0.0, "Sn": 0.0, "W": 0.0}, "lowest_empty_state_shares": {"O": 0.46, "Si": 0.0, "Hf": 0.05, "Sn": 0.22, "W": 0.27}, "threshold_shift_V": 0.025, "largest_force_left_eV_per_angstrom": 0.069, "dopants": {"Sn": {"effective_coordination_number": 5.07, "oxygen_bond_angstrom": 2.074, "share_of_its_oxygens_on_Si": 0.14, "share_of_its_oxygens_on_Hf": 0.52}, "W": {"effective_coordination_number": 4.31, "oxygen_bond_angstrom": 1.809, "share_of_its_oxygens_on_Si": 0.19, "share_of_its_oxygens_on_Hf": 0.33}}, "Si_O_Si_bridges": 43, "oxygens_on_one_Si": 11, "O_O_bonds": 1}, "structure_from_the_learned_potentials": {"cell_angstrom": [10.5, 10.5, 32.0], "elements": "O Si O Si O O O Si O O Si Si O O Si Si O Si O Si O O O O O O Si O O Si Si O Si O O O O O O O O O Si O Si Si Si Si O O O O O O O O Si Si O O O O Si Si O O Si O O O O Si O O Hf O Hf O O O O O O O Hf Hf O Hf O O O O O O O O O O O Hf O Hf O O O Hf Hf O Hf O Hf O O O O Hf O O O O O Hf Hf Hf O Hf O Hf O O O O O Hf Hf O Hf Hf Hf O Hf O Hf O O O Sn O O Sn O O O Sn W W Sn Sn O W O O O O O O O O O O O W O O O W O O Sn O O O O W O O", "tags": "100110101110011100010110001110011100100000011001011110001000101100111110121121111111111222122111222222212111222122212121222111112221211222211122111111111111111111111111111111111111111111", "positions_angstrom": [[4.238, 0.273, 12.166], [8.084, 5.656, 6.673], [2.458, 1.23, 7.869], [0.274, 1.424, 12.053], [4.109, 6.129, 10.009], [4.621, 7.228, 5.578], [2.085, 2.916, 9.956], [8.967, 0.831, 7.257], [6.662, 6.145, 21.176], [6.259, 7.447, 13.443], [2.605, 3.109, 11.457], [7.81, 8.662, 6.875], [7.625, 8.585, 8.508], [8.202, 6.934, 10.465], [3.079, 6.122, 11.267], [7.945, 8.488, 10.116], [8.011, 5.58, 8.302], [2.859, 3.557, 5.84], [8.404, 7.239, 6.346], [3.811, 7.214, 16.537], [5.014, 1.647, 7.316], [3.989, 8.771, 13.884], [9.539, 2.406, 11.654], [6.356, 9.006, 6.242], [0.539, 3.223, 8.038], [4.599, 8.04, 8.041], [5.045, 1.29, 11.053], [9.472, 4.716, 10.572], [1.616, 0.899, 19.681], [5.016, 5.669, 5.992], [3.93, 6.607, 8.468], [6.987, 8.946, 11.375], [1.249, 7.38, 9.304], [2.509, 4.691, 11.738], [9.648, 1.973, 6.309], [4.716, 5.544, 7.57], [0.717, 0.509, 10.8], [10.43, 6.488, 9.025], [6.643, 5.344, 5.908], [5.637, 10.237, 8.831], [2.336, 6.854, 8.225], [2.965, 3.714, 7.452], [6.07, 1.26, 8.463], [6.304, 10.001, 13.725], [4.679, 7.259, 13.762], [10.417, 3.417, 6.519], [4.815, 8.59, 6.512], [7.099, 8.768, 12.987], [9.85, 0.458, 8.552], [9.276, 9.324, 10.464], [4.096, 0.586, 14.842], [4.793, 10.394, 10.037], [1.836, 7.078, 10.81], [3.967, 4.629, 5.245], [7.546, 1.38, 7.816], [0.984, 8.976, 9.117], [4.69, 10.263, 13.58], [3.644, 0.997, 6.727], [3.87, 9.921, 6.297], [9.304, 4.615, 6.288], [4.104, 2.6, 11.412], [1.226, 3.705, 5.536], [9.02, 5.886, 9.55], [9.196, 3.95, 11.951], [8.76, 9.914, 6.47], [3.258, 1.998, 5.48], [10.483, 10.082, 9.715], [3.906, 6.615, 12.545], [5.954, 2.065, 9.84], [2.199, 7.579, 16.333], [1.587, 2.306, 12.444], [2.073, 2.758, 8.404], [9.246, 4.136, 16.996], [3.239, 9.091, 24.933], [2.843, 4.831, 19.006], [8.485, 5.41, 22.965], [1.486, 7.976, 25.219], [5.499, 8.394, 19.393], [1.297, 2.981, 23.14], [8.324, 2.557, 19.558], [1.346, 0.276, 22.51], [4.36, 8.75, 16.586], [2.909, 9.088, 20.877], [2.496, 3.531, 20.333], [3.256, 9.868, 22.869], [3.184, 6.478, 22.595], [8.67, 0.105, 22.928], [10.237, 0.064, 26.321], [8.486, 4.161, 26.747], [4.985, 4.16, 26.755], [4.738, 5.351, 22.836], [8.488, 1.355, 26.696], [1.489, 9.415, 26.745], [7.665, 8.623, 20.797], [5.264, 2.902, 23.184], [6.944, 0.537, 21.103], [10.236, 9.091, 24.932], [8.486, 9.413, 26.747], [4.986, 6.604, 26.698], [3.238, 5.311, 26.323], [10.234, 1.314, 24.737], [3.239, 0.06, 26.324], [1.484, 6.605, 26.69], [8.486, 2.915, 22.957], [1.483, 1.356, 26.694], [10.385, 9.413, 22.577], [10.343, 4.403, 22.645], [7.78, 10.18, 18.371], [6.737, 0.062, 26.324], [3.239, 3.841, 24.933], [8.485, 2.725, 25.221], [8.498, 8.101, 23.132], [6.733, 3.842, 24.934], [3.238, 1.314, 24.741], [4.987, 9.412, 26.751], [9.632, 4.147, 19.077], [6.731, 6.565, 24.742], [4.491, 8.121, 22.987], [6.734, 9.093, 24.932], [9.362, 7.433, 18.474], [10.236, 6.563, 24.737], [8.485, 7.976, 25.221], [6.735, 5.31, 26.325], [9.134, 9.114, 19.499], [10.185, 8.097, 21.082], [8.586, 6.788, 21.509], [1.688, 8.32, 23.133], [5.352, 6.508, 19.703], [1.49, 4.163, 26.747], [3.238, 6.564, 24.74], [4.99, 1.355, 26.7], [0.004, 6.048, 15.605], [8.488, 6.602, 26.691], [5.318, 1.734, 21.658], [6.528, 4.572, 22.777], [10.238, 3.839, 24.932], [4.987, 7.974, 25.222], [1.488, 2.725, 25.22], [10.238, 5.311, 26.32], [1.389, 5.594, 22.539], [7.045, 9.553, 22.621], [0.375, 2.62, 18.224], [4.986, 2.724, 25.224], [6.735, 1.316, 24.74], [9.713, 5.296, 20.727], [7.544, 2.469, 14.682], [2.868, 9.709, 15.643], [3.546, 6.271, 20.465], [1.274, 9.672, 14.497], [8.748, 1.655, 21.417], [5.139, 3.783, 13.834], [9.155, 0.516, 15.665], [7.577, 4.191, 12.227], [7.023, 0.953, 16.127], [9.911, 9.764, 14.661], [6.582, 3.069, 13.288], [0.425, 7.17, 17.286], [5.984, 10.266, 19.135], [3.463, 1.114, 21.541], [2.433, 9.883, 19.371], [9.845, 0.103, 20.705], [4.389, 6.521, 15.177], [0.999, 5.482, 18.397], [8.608, 8.818, 13.649], [6.288, 1.64, 12.238], [10.158, 0.498, 13.219], [1.942, 0.653, 16.771], [0.66, 3.076, 15.49], [5.241, 0.007, 22.847], [2.862, 3.483, 17.342], [10.383, 2.915, 20.998], [9.455, 4.657, 15.262], [7.896, 5.293, 14.968], [6.476, 3.409, 21.07], [1.198, 8.86, 18.524], [1.495, 2.423, 16.891], [7.627, 4.894, 18.915], [4.06, 6.349, 17.862], [1.698, 2.058, 21.442], [3.942, 10.35, 18.547], [10.051, 8.595, 16.039], [5.036, 4.436, 19.083], [6.722, 2.747, 17.369], [6.578, 3.387, 19.015], [9.874, 4.333, 13.384], [5.506, 1.706, 19.456]]}, "structure_after_r2SCAN": {"cell_angstrom": [10.5, 10.5, 32.0], "elements": "O Si O Si O O O Si O O Si Si O O Si Si O Si O Si O O O O O O Si O O Si Si O Si O O O O O O O O O Si O Si Si Si Si O O O O O O O O Si Si O O O O Si Si O O Si O O O O Si O O Hf O Hf O O O O O O O Hf Hf O Hf O O O O O O O O O O O Hf O Hf O O O Hf Hf O Hf O Hf O O O O Hf O O O O O Hf Hf Hf O Hf O Hf O O O O O Hf Hf O Hf Hf Hf O Hf O Hf O O O Sn O O Sn O O O Sn W W Sn Sn O W O O O O O O O O O O O W O O O W O O Sn O O O O W O O", "tags": "100110101110011100010110001110011100100000011001011110001000101100111110121121111111111222122111222222212111222122212121222111112221211222211122111111111111111111111111111111111111111111", "positions_angstrom": [[4.182, 0.312, 12.153], [8.084, 5.656, 6.673], [2.458, 1.23, 7.869], [0.262, 1.412, 12.036], [4.091, 6.108, 10.006], [4.621, 7.228, 5.578], [2.06, 2.899, 9.957], [8.967, 0.831, 7.257], [6.513, 6.112, 21.144], [6.203, 7.473, 13.442], [2.582, 3.11, 11.452], [7.81, 8.662, 6.875], [7.625, 8.585, 8.508], [8.204, 6.935, 10.467], [3.052, 6.116, 11.255], [7.931, 8.488, 10.111], [8.011, 5.58, 8.302], [2.859, 3.557, 5.84], [8.404, 7.239, 6.346], [3.735, 7.22, 16.513], [5.014, 1.647, 7.316], [3.919, 8.784, 13.862], [9.536, 2.388, 11.594], [6.356, 9.006, 6.242], [0.539, 3.223, 8.038], [4.599, 8.04, 8.041], [5.022, 1.308, 11.04], [9.492, 4.717, 10.545], [1.459, 0.853, 19.649], [5.016, 5.669, 5.992], [3.93, 6.607, 8.468], [6.954, 8.949, 11.355], [1.247, 7.382, 9.298], [2.473, 4.689, 11.733], [9.648, 1.973, 6.309], [4.716, 5.544, 7.57], [0.716, 0.473, 10.811], [10.43, 6.488, 9.025], [6.643, 5.344, 5.908], [5.637, 10.237, 8.831], [2.336, 6.854, 8.225], [2.965, 3.714, 7.452], [6.07, 1.26, 8.463], [6.226, 10.021, 13.704], [4.623, 7.277, 13.748], [10.417, 3.417, 6.519], [4.815, 8.59, 6.512], [7.032, 8.796, 12.966], [9.85, 0.458, 8.552], [9.263, 9.321, 10.463], [4.004, 0.593, 14.827], [4.817, 10.385, 10.059], [1.816, 7.077, 10.807], [3.967, 4.629, 5.245], [7.546, 1.38, 7.816], [0.984, 8.976, 9.117], [4.609, 10.281, 13.562], [3.644, 0.997, 6.727], [3.87, 9.921, 6.297], [9.304, 4.615, 6.288], [4.091, 2.629, 11.398], [1.226, 3.705, 5.536], [9.021, 5.894, 9.543], [9.203, 3.93, 11.9], [8.76, 9.914, 6.47], [3.258, 1.998, 5.48], [10.473, 10.072, 9.711], [3.866, 6.616, 12.536], [5.939, 2.07, 9.837], [2.127, 7.571, 16.295], [1.57, 2.294, 12.439], [2.073, 2.758, 8.404], [9.176, 4.112, 16.941], [3.073, 9.028, 24.876], [2.715, 4.819, 18.976], [8.339, 5.358, 22.918], [1.32, 7.914, 25.161], [5.321, 8.411, 19.451], [1.14, 2.93, 23.088], [8.183, 2.511, 19.495], [1.198, 0.234, 22.46], [4.282, 8.754, 16.575], [2.758, 9.086, 20.828], [2.338, 3.501, 20.271], [3.106, 9.849, 22.836], [3.016, 6.436, 22.548], [8.486, 0.049, 22.847], [10.071, 0.001, 26.264], [8.32, 4.098, 26.69], [4.819, 4.098, 26.698], [4.582, 5.326, 22.787], [8.322, 1.293, 26.639], [1.323, 9.352, 26.688], [7.551, 8.552, 20.722], [5.104, 2.864, 23.127], [6.778, 0.457, 21.011], [10.07, 9.028, 24.875], [8.319, 9.35, 26.69], [4.82, 6.541, 26.641], [3.072, 5.248, 26.266], [10.068, 1.251, 24.68], [3.073, -0.002, 26.267], [1.318, 6.542, 26.633], [8.323, 2.848, 22.898], [1.317, 1.294, 26.637], [10.23, 9.369, 22.531], [10.19, 4.349, 22.602], [7.642, 10.108, 18.322], [6.571, -0.001, 26.266], [3.073, 3.778, 24.875], [8.319, 2.663, 25.164], [8.33, 8.044, 23.075], [6.567, 3.779, 24.877], [3.072, 1.252, 24.684], [4.821, 9.349, 26.694], [9.505, 4.111, 19.034], [6.565, 6.502, 24.684], [4.324, 8.087, 22.93], [6.568, 9.03, 24.874], [9.257, 7.4, 18.38], [10.07, 6.501, 24.68], [8.319, 7.914, 25.164], [6.569, 5.247, 26.268], [9.02, 9.064, 19.441], [10.042, 8.048, 21.039], [8.439, 6.727, 21.461], [1.528, 8.277, 23.079], [5.199, 6.515, 19.685], [1.323, 4.1, 26.69], [3.072, 6.502, 24.683], [4.824, 1.292, 26.643], [-0.007, 5.991, 15.561], [8.322, 6.54, 26.634], [5.176, 1.697, 21.614], [6.368, 4.543, 22.74], [10.072, 3.776, 24.875], [4.821, 7.911, 25.165], [1.322, 2.663, 25.163], [10.072, 5.248, 26.263], [1.231, 5.541, 22.497], [6.879, 9.473, 22.543], [0.258, 2.578, 18.196], [4.82, 2.661, 25.167], [6.569, 1.253, 24.683], [9.589, 5.246, 20.682], [7.515, 2.47, 14.673], [2.797, 9.71, 15.632], [3.401, 6.24, 20.437], [1.215, 9.709, 14.484], [8.588, 1.606, 21.346], [5.148, 3.867, 13.764], [9.09, 0.49, 15.683], [7.589, 4.185, 12.17], [6.971, 0.97, 16.118], [9.845, 9.775, 14.635], [6.585, 3.11, 13.265], [0.346, 7.153, 17.231], [5.861, 10.256, 19.094], [3.317, 1.112, 21.507], [2.316, 9.868, 19.31], [9.694, 0.06, 20.649], [4.34, 6.538, 15.164], [0.882, 5.467, 18.353], [8.539, 8.851, 13.622], [6.261, 1.676, 12.242], [10.1, 0.526, 13.214], [1.878, 0.618, 16.817], [0.574, 2.998, 15.458], [5.096, -0.033, 22.782], [2.745, 3.478, 17.312], [10.229, 2.862, 20.946], [9.434, 4.613, 15.206], [7.889, 5.265, 14.871], [6.341, 3.383, 21.025], [1.092, 8.819, 18.474], [1.399, 2.388, 16.881], [7.529, 4.857, 18.879], [3.962, 6.364, 17.847], [1.546, 2.022, 21.389], [3.843, 10.362, 18.521], [9.994, 8.546, 15.96], [4.906, 4.437, 19.047], [6.598, 2.772, 17.312], [6.432, 3.376, 18.975], [9.882, 4.29, 13.34], [5.399, 1.71, 19.403]]}, "run_times": ["melt and quench of 2 cells with the learned potential PET-MAD, 64 runs (186 atoms): 2,515 to 9,291 s each on 4 vCPUs (AMD EPYC, Intel Xeon).", "r²SCAN relaxation, 127 runs (186 atoms): 167 to 864 s each on 16 vCPUs (AMD EPYC, Intel Xeon).", "HSE06 single point, 4 runs (186 atoms): 613 to 890 s each on 16 vCPUs (AMD EPYC)."]}